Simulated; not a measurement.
{"formula": "KF3", "space_group": "P2_12_12_1", "property": "relaxed structure and formation energy", "method": {"name": "r²SCAN", "program": "dft", "known_error": "On oxides and halides in our tests, it missed measured formation enthalpies by 0.07 eV per atom and volumes by 1% on average. Its competing phases and elements may have used any of our builds. Put on one zero, their energies agreed within 0.13 meV per atom in nine of ten, but about one magnetic run in fifty ended in another state."}, "notes": ["A learned potential took the relaxation's first steps, and DFT finished it. No distortion of lower symmetry was looked for, except any that an order of spins or orbitals brings, so the crystal may be unstable against one.", "The hull is built from a list of measured and predicted phases of these elements, in the same method. Most of those were relaxed by a learned potential and then loosely by DFT, which in a few left the potential's cell as it was.", "A label such as F1 counts that element's sites, in the structure's order.", "The formation energy is relative to bcc K and F₂ molecules.", "DFT overbinds the F₃⁻ ion. In our test of the free ion, F⁻ and F₂ bind by 1.03 eV in CCSD(T), but by 1.76 in r²SCAN and 1.24 in HSE06. So a crystal that holds it can seem more stable than it is, by about that difference for each ion. In our tests on three salts of Br₃⁻ and I₃⁻, which are measured from the solid halogens, r²SCAN and HSE06 differed by under 0.1 eV, against 0.6 to 0.7 for those of F₃⁻.", "The gap of a halide in r²SCAN is typically 25 to 35% too narrow, by our tests."], "values": {"formation_energy_eV_per_atom": -1.563, "energy_above_hull_meV_per_atom": 8, "cohesive_energy_eV_per_atom": 2.43, "band_gap_eV": 2.81, "gap_is_direct": false, "least_direct_gap_eV": 2.85, "density_g_per_cm3": 2.52, "volume_Å3_per_atom": 15.81, "magnetic_order": "none", "dimensions_of_bonding": 3, "is_polar": false, "nearest_neighbours_Å": {"F–F": 1.69, "K–F": 2.63}, "neighbours": {"K": "10 F at 2.63 to 3.00 Å [1 more F at 3.24 Å]", "F1": "1 F at 1.69 Å and 3 K (1 at 2.71, 1 at 2.72 and 1 at 2.73 Å)", "F2": "1 F at 1.75 Å and 4 K at 2.63 to 2.94 Å", "F3": "2 F at 1.69 and 1.75 Å (177° apart) and 3 K (1 at 2.68, 1 at 2.91 and 1 at 3.00 Å)"}, "lowest_mixture_of_other_formulas": [{"formula": "KF2", "space_group": "I4/mmm", "share_of_atoms": 0.75, "formation_energy_eV_per_atom": -2.048, "structure_is_from": "our own calculations"}, {"formula": "F2", "space_group": "C2/c", "share_of_atoms": 0.25, "formation_energy_eV_per_atom": -0.048, "structure_is_from": "the Materials Project"}], "energy_above_that_mixture_meV_per_atom": -15}, "structure": {"cell": {"a": 4.302, "b": 6.695, "c": 8.783}, "sites": [["K", "4a", 0.1431, 0.0277, 0.1331], ["F", "4a", 0.0256, 0.6336, 0.0804], ["F", "4a", 0.0974, 0.2107, 0.8448], ["F", "4a", 0.1971, 0.5362, 0.6221]], "relaxed_in": "r²SCAN", "before_relaxation": {"source": "a guess, made by putting other elements into another crystal's structure, and relaxing or resizing it with learned potentials", "space_group": "P2_12_12_1", "cell": {"a": 4.431, "b": 6.728, "c": 8.794}, "sites": [["K", "4a", 0.1591, 0.0224, 0.1286], ["F", "4a", 0.0166, 0.6358, 0.091], ["F", "4a", 0.0838, 0.2045, 0.8481], ["F", "4a", 0.2048, 0.5328, 0.6243]]}}, "notes_on_the_results": {"notes": ["The crystal lies 8 meV per atom above another structure of this formula, one built by analogy with a form of CsBr₃, in space group Pnma. That structure has a formation energy of −1.571 eV per atom and 15.5 Å³ per atom, and is listed with 16 atoms in its primitive cell. On its own mesh of k-points, that structure's gap is 2.8 eV in r²SCAN.", "No moments survive from a start with parallel spins.", "The band gap is indirect, from Γ to a point near k = (0.28, 0, 0). The least direct gap lies at Γ. Here k is in the reciprocal axes of the conventional cell."]}, "run_times": {"relaxation_and_ground_state": ["The learned potential PET-MAD, first guess at the structure, which DFT may not use (16 atoms): 14 s on 4 vCPUs (AMD EPYC).", "r²SCAN single point, 2 runs (16 atoms): 28 s (32 k-points, spin-polarised) and 41 s (144 k-points) on 4 vCPUs (Intel Xeon).", "r²SCAN relaxation (16 atoms, 32 k-points, 7 steps): 36 s on 4 vCPUs (Intel Xeon).", "r²SCAN single point with band energies (16 atoms, 40 k-points, bands at 79 k-points): 8 s on 16 vCPUs (AMD EPYC).", "r²SCAN single point with band energies (16 atoms, 40 k-points, bands at 25 k-points): 36 s on 4 vCPUs (Intel Xeon).", "Together these used 12 vCPU-minutes."]}}